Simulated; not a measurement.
{"fragment": "HI", "formula": "HI", "covered_by": "O*, 15 in the cell, or 13.0 a nm²", "face": "NiSi(111)", "about": "Part of a network of reactions for the thermal atomic layer deposition of NiSi on itself. The slab was cut from the crystal at rev-vdW-DF2's lattice (a = 5.156, b = 3.364, c = 5.600 Å), and is 8.2 Å thick, with its lowest 57% of atoms held and Ni and Si outermost. In rev-vdW-DF2 it had the lowest surface energy, by only 1 to 3%, of 39 endings of 9 low-index faces that aren't polar, each in its smallest cell, at chemical potentials midway between those of the film's equilibria with its two neighbouring solids. In rev-vdW-DF2's tests of this slab with Cl, CO and an adatom, a finer k-mesh than the energies' moved an energy of adsorption by up to 0.01 eV (0.8%), a wider cell (where the site was the same) by 0.009 eV (0.7%), and more held layers by 0.03 eV (2.3%), where the percentages are of those energies' mean size.", "method": "Plane-wave PAW DFT in our DFT code. rev-vdW-DF2 made the structures and vibrations, from starts that learned potentials proposed, and r²SCAN+rVV10, optB88-vdW and RPBE are single points on those structures. optB88-vdW is close kin to rev-vdW-DF2, so their agreement shows little. RPBE has no dispersion, so it binds large fragments too weakly, to the slab and to each other. A star marks what is adsorbed. Energies are electronic, with no zero-point energy unless they say so. PET-MAD ran with D3 dispersion. The slab is Ni42Si48, with its lowest 51 atoms held, in a cell of 1.16 nm² by 25 Å, with a dipole correction. Its k-mesh is 2×2 shifted for structures and 3×3 shifted for energies, which are extrapolated from a Gaussian smearing of 0.2 eV. Each energy had a search for lower electronic states. rev-vdW-DF2's also tested for a magnet, and the other methods have spin only where it found one. In a bond or a structure the slab's atoms are marked (s) and the layer's (l), and z is from the slab's highest atom under the layer alone. Atoms count as bonded within 1.22 times the sum of their covalent radii plus 0.1 Å, and hollows of different stacking aren't told apart. Wavenumbers are with the slab held still, so by the reduced mass the stretch of a bond to one of its atoms is too low, by up to about half where that atom is much the lighter. The layer is held still too, so the stretch of a heavy atom's bond to one of its light atoms can be several times too low. The layer's copies are spectators, and whatever the equation names is added to them. Every structure has that same count, which stay whole on the slab but are arranged anew, and its energy is taken against the layer alone, as its own search arranged it, which needn't be the lowest way. What is added can squeeze the spectators into the rest of a small cell, which can cost more than on a wide face at this coverage. Only a metal atom that is added, bare or in a complex, may bond to spectators, and not if one of its ligands is their like. Any other bond to one counts as another species, and so as another step. Whether such a layer would form, or last at a process's temperature, isn't tested here.", "the_layer_alone_in_rev-vdW-DF2": {"copies_by_their_bonds": {"O to 2 Si": 9, "O to 1 Ni and 2 Si": 3, "O to 2 Ni and 1 Si": 2, "O to 3 Si": 1}, "copies_under_a_slab_atom": 1, "it_rebuilds_the_face": "It moves atoms of the slab by up to about 1.6 Å."}, "known_errors": ["Against 9 binding energies of H, O and small molecules on Ru, Rh and Ir, derived from measurements, the mean absolute error was 0.33 eV (29% of the mean size) in rev-vdW-DF2, 0.49 (43%) in r²SCAN+rVV10, 0.33 (29%) in optB88-vdW and 0.29 (25%) in RPBE. In rev-vdW-DF2, all of them were too strong. RPBE's error is mostly that of NH₃ and two alkanes, which it binds too weakly or not at all. In rev-vdW-DF2, 7 differences between them of over 0.2 eV (0.61 on average) were 25% off, and 100% had the right sign. So rev-vdW-DF2 missed our pass mark (0.2 eV and 25%, with differences under 50% off and 85% right in sign). Trends between faces are barely tested. No measured case had a halogen, a precursor or a large ligand, or was on Mo or a compound.", "That check is of clean faces. Among spectators only two values were checked, water's binding among O on Ru and CO's barrier to burning among O on Rh (with 0.44 of a layer, against the measured 0.5), and the mean absolute error was 0.18 eV (20% of the mean size) in rev-vdW-DF2, 0.33 (37%) in r²SCAN+rVV10, 0.18 (21%) in optB88-vdW and 0.27 (30%) in RPBE. These are too few for a pass.", "A lower arrangement may exist. A fragment that is no step's reactant has seldom had such a start.", "Of 161 random states and tops on covered faces, a search twice as long from another seed found one lower by over 0.1 eV for 29 (18%), by 1.12 eV at most, and only a higher one for 25. It found one for 1 of the 2 that had none.", "In 14 random cases with no spin in the narrower cells, VASP's r²SCAN+rVV10 gave the saddles' heights over their two ends within 0.008 eV of this program's on average (1.0% of their mean size), and 0.04 eV at worst."], "search": "The learned potential PET-MAD relaxed 118 starts, and then 64 changes to the lowest. Some were set aside, as one of the slab's atoms left its site (17 starts); it bonded to a spectator (17 starts); it broke up (14 starts); two spectators came within bonding distance (2 starts). Another learned potential relaxed the lowest again. DFT relaxed 2 of the proposed structures.", "reaction": "HI(g) → HI*", "its_energy_eV": {"covered": {"rev-vdW-DF2": -0.4, "r²SCAN+rVV10": -0.4, "optB88-vdW": -0.48, "RPBE": 0.15, "range": "0.63 eV, 176% of their mean size (0.08 eV without RPBE)", "signs": "differ, but only by RPBE's"}, "clean": {"rev-vdW-DF2": -0.39, "r²SCAN+rVV10": -0.41, "optB88-vdW": -0.42, "RPBE": 0.06}}, "rise_from_the_clean_face_eV": {"rev-vdW-DF2": -0.01, "r²SCAN+rVV10": 0.01, "optB88-vdW": -0.06, "RPBE": 0.09, "range": "0.15 eV, of values near zero (0.07 eV without RPBE)", "signs": "differ, but only by RPBE's"}, "in_rev-vdW-DF2": {"bonded": "I to 1 Si", "bonded_on_the_clean_face": "no bond to the slab", "bonds_to_the_slab_Å": {"I1–Si(s)": [3.1]}, "own_bonds_Å": {"I1–H2": 1.64}, "bader_charge_e": 0.18, "bader_charges_e": {"I1": 0.23, "H2": -0.05}, "work_function_eV": {"the_layer_alone": 6.33, "with_it": 5.8}, "wavenumbers_cm-1": "39 55 57 288 403 2149", "to_the_nearest_spectators_Å": ["I1–O(l) 2.91", "I1–O(l) 3.26", "I1–O(l) 3.33"], "structure_Å": "I1 0.00 0.00 2.11; H2 1.56 -0.22 2.58; Si(s) 0.31 -0.57 -0.92; O(l) -2.52 0.35 0.69; O(l) -0.18 -2.11 -0.37; O(l) 2.36 1.38 0.21"}, "notes": ["HI* is bound differently on the clean face (no bond to the slab), so the two faces' values are of unlike states."], "doubts": ["Some of these results are doubtful; see the notes after them."], "notes_on_the_results": {"doubts": ["HI*, with the layer, moves an atom of the slab by about 1.79 Å, so it doesn't simply lie on the face as that was cut.", "In rev-vdW-DF2 3 of 5 starts of HI* on the clean face didn't stay as they were. The lowest of those became H* + I*, 1.50 eV below the given state, which may be short-lived."]}, "run_times": ["a search for a fragment's layers with the learned potential PET-MAD (111 atoms): 2,216 s on 16 vCPUs (AMD EPYC).", "anneals by molecular dynamics, and relaxations with a learned potential, and not DFT (105 atoms): 117 s on one shared H100.", "relaxations with a learned potential, and not DFT, 2 runs (105 to 107 atoms): 1 to 2 s each on one shared H100.", "rev-vdW-DF2 relaxation of a slab in our DFT code, 5 runs (105 to 107 atoms): 101 to 200 s each on 16 vCPUs (AMD EPYC, Intel Xeon).", "rev-vdW-DF2 single point on a slab in our DFT code, with a search for lower electronic states, 6 runs (105 to 107 atoms): 33 to 1,002 s each on 16 vCPUs (AMD EPYC, Intel Xeon).", "a search for a fragment's poses with the learned potential PET-MAD (92 atoms): 210 s on 16 vCPUs (AMD EPYC).", "a search for a fragment's poses among spectators with the learned potential PET-MAD (107 atoms): 1,064 s on 16 vCPUs (Intel Xeon).", "r²SCAN+rVV10 single point on a slab in our DFT code, with a search for lower electronic states, 3 runs (105 to 107 atoms): 152 to 212 s each on 16 vCPUs (AMD EPYC).", "optB88-vdW single point on a slab in our DFT code, with a search for lower electronic states, 3 runs (105 to 107 atoms): 51 to 131 s each on 16 vCPUs (AMD EPYC, Intel Xeon).", "RPBE single point on a slab in our DFT code, with a search for lower electronic states, 3 runs (105 to 107 atoms): 43 to 75 s each on 16 vCPUs (AMD EPYC).", "rev-vdW-DF2 force constants of an adsorbate by finite differences in our DFT code (107 atoms): 273 s on 16 vCPUs (Intel Xeon)."]}